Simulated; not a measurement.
{"formula": "Pd2P2O7", "space_group": "C2/m", "property": "relaxed structure and formation energy", "method": {"name": "r²SCAN", "program": "dft", "known_error": "On oxides and halides in our tests, it missed measured formation enthalpies by 0.07 eV per atom and volumes by 1% on average. Its competing phases and elements may have used any of our builds. Put on one zero, their energies agreed within 0.13 meV per atom in nine of ten, but about one magnetic run in fifty ended in another state."}, "notes": ["The hull is built from a list of measured and predicted phases of these elements, in the same method. Most of those were relaxed by a learned potential and then loosely by DFT, which in a few left the potential's cell as it was.", "In our tests the cohesive energies of 22 transition metals missed by 0.4 eV per atom on average, and a compound carries its elements' errors in proportion.", "A label such as O1 counts that element's sites, in the structure's order.", "The formation energy is relative to fcc Pd (ferromagnetic in r²SCAN, unlike the real metal; the moments lower that metal by about 10 meV per Pd atom), black P (measured enthalpies usually start from red P or else from white P, which lies higher) and O₂ molecules."], "caution": "Some of these results are doubtful; see the notes after them.", "values": {"formation_energy_eV_per_atom": -1.593, "energy_above_hull_meV_per_atom": 46, "cohesive_energy_eV_per_atom": 4.76, "band_gap_eV": 1.04, "gap_is_direct": true, "least_direct_gap_eV": 1.04, "density_g_per_cm3": 4.6, "volume_Å3_per_atom": 12.69, "magnetic_order": "none", "dimensions_of_bonding": 3, "is_polar": false, "nearest_neighbours_Å": {"P–O": 1.51, "Pd–O": 1.99}, "neighbours": {"Pd": "4 O (2 at 1.99 and 2 at 2.06 Å) [PdO₄ square, angles 80 to 95°]", "P": "4 O (2 at 1.51, 1 at 1.56 and 1 at 1.58 Å)", "O1": "2 P at 1.58 Å (180° apart)", "O2": "1 P at 1.56 Å and 2 Pd at 2.06 Å", "O3": "1 P at 1.51 Å and 1 Pd at 1.99 Å (P–O–Pd 135°)"}, "shortest_distances_of_other_pairs_Å": {"Pd–Pd": 3.15}, "lowest_mixture_of_other_formulas": [{"formula": "PdP2O6", "space_group": "Pmna", "share_of_atoms": 0.818, "formation_energy_eV_per_atom": -1.869, "structure_is_from": "the Materials Project"}, {"formula": "PdO", "space_group": "P4_2/mmc", "share_of_atoms": 0.182, "formation_energy_eV_per_atom": -0.586, "structure_is_from": "the Materials Project"}], "energy_above_that_mixture_meV_per_atom": 43}, "structure": {"cell": {"a": 7.978, "b": 8.468, "c": 4.498, "beta": 113.31}, "sites": [["Pd", "4g", 0, 0.3137, 0], ["P", "4i", 0.1746, 0, 0.4175], ["O", "2c", 0, 0, 0.5], ["O", "4i", 0.342, 0, 0.7476], ["O", "8j", 0.1802, 0.1491, 0.2387]], "relaxed_in": "r²SCAN", "before_relaxation": {"source": "a calculated one from the Open Quantum Materials Database", "space_group": "C2", "cell": {"a": 7.441, "b": 8.468, "c": 4.475, "beta": 109.63}, "sites": [["Pd", "2a", 0, 0, 0], ["Pd", "2a", 0, 0.3756, 0], ["P", "4c", 0.1862, 0.6865, 0.4105], ["O", "2b", 0, 0.6795, 0.5], ["O", "4c", 0.1453, 0.1873, 0.269], ["O", "4c", 0.1927, 0.8393, 0.2387], ["O", "4c", 0.1959, 0.5373, 0.2292]]}}, "notes_on_the_results": {"notes": ["DFT reaches this structure both by itself and after a learned potential has taken the relaxation's first steps. No distortion of lower symmetry was looked for, except any that an order of spins or orbitals brings, so the crystal may be unstable against one.", "The crystal's relaxation began in space group C2 with 11 atoms in the primitive cell, and ended within 0.03 Å of the higher symmetry of space group C2/m.", "Through its 4 O, Pd shares an edge with 1 Pd, and corners with 4 P. Through its 4 O, P shares corners with 4 Pd and 1 P (P–O–P 180°).", "The crystal lies 46 meV per atom above another structure of this formula, one from the Materials Project in space group C2/c. That structure has a formation energy of −1.638 eV per atom and 12.7 Å³ per atom, and is listed with 22 atoms in its primitive cell. On its own mesh of k-points, that structure's gap is 1.2 eV in r²SCAN. The Materials Project or the COD lists a sample in that space group.", "No moments survive from a start with parallel spins.", "The band gap is direct, at a point near k = (0.86, 0, −0.41). The conduction bands are as low at the zone-boundary point k = (1, 0, −0.5), to within 0.01 eV. Here k is in the reciprocal axes of the conventional cell.", "In our tests on compounds of Rh, Ir, Pd, Pt or Au with oxygen or a halogen, so narrow a gap in r²SCAN was typically 45 to 65% narrower than HSE06's, which may itself be too wide."]}, "run_times": {"relaxation_and_ground_state": ["The learned potential PET-MAD, first guess at the structure, which DFT may not use (11 atoms): 14 s on 4 vCPUs (Intel Xeon).", "r²SCAN single point, 2 runs (11 atoms, 75 k-points, spin-polarised): 9 s each on 4 vCPUs (AMD EPYC).", "r²SCAN relaxation, 2 runs (11 atoms): 6 s (288 k-points, 2 steps) and 9 s (120 k-points, 8 steps) on 16 vCPUs.", "r²SCAN relaxation, 2 runs (11 atoms, 75 k-points): 6 s (2 steps) and 10 s (7 steps) on 4 vCPUs (AMD EPYC).", "r²SCAN single point with band energies (11 atoms, 75 k-points, bands at 135 k-points): 12 s on 16 vCPUs (Intel Xeon).", "r²SCAN single point with band energies, 2 runs (11 atoms, 75 k-points): 6 s (bands at 18 k-points) and 6 s (bands at 10 k-points) on 4 vCPUs (AMD EPYC).", "Together these used 11 vCPU-minutes."]}}